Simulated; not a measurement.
{"formula": "Rb4I3Cl", "space_group": "Cmmm", "property": "spin–orbit splittings at the band edges", "method": {"name": "r²SCAN with spin–orbit coupling", "program": "dft", "known_error": "In our tests on 11 semiconductors with no atom heavier than tellurium, r²SCAN's split-off energies were typically 5% under the measured ones (in Carrier and Wei, arXiv:cond-mat/0403409), while its gaps are usually too narrow, and its spin splittings have had only one test against measurement (Sakano et al., arXiv:1205.3005)."}, "notes": ["The bands, and so the gap, were made self-consistent with spin–orbit coupling, with no atom moved.", "The crystal has an inversion, which with time reversal keeps every level twofold, so no band's spins are split.", "The remaining notes are on the crystal's structure and ground state.", "The gap of a halide in r²SCAN+rVV10 is typically 25 to 35% too narrow, by our tests.", "With spin–orbit coupling a gap in r²SCAN+rVV10 is usually too narrow, so it needn't be nearer the real one than the gap without."], "caution": "Some of these results are doubtful; see the notes after them.", "values": {"r²SCAN_gap_without_the_coupling_eV": 4.38, "r²SCAN_gap_with_the_coupling_eV": 4.12, "valence_top_at": "Γ", "conduction_bottom_at": "Γ", "valence_spin_splitting_meV": 0, "valence_spin_splitting_coefficient_α_eV_Å": 0, "conduction_spin_splitting_meV": 0, "conduction_spin_splitting_coefficient_α_eV_Å": 0}, "structure": {"cell": {"a": 10.093, "b": 14.25, "c": 5.033}, "sites": [["Rb", "4g", 0.2308, 0, 0], ["Rb", "4j", 0, 0.239, 0.5], ["I", "2c", 0.5, 0, 0.5], ["I", "4e", 0.25, 0.25, 0], ["Cl", "2d", 0, 0, 0.5]], "relaxed_in": "r²SCAN+rVV10", "starting_structure": "a calculated one from the Alexandria database"}, "ground_state": {"method": "r²SCAN+rVV10", "program": "dft", "energy_above_hull_meV_per_atom": 20, "magnetic_order": "none"}, "notes_on_the_results": {"notes": ["Without the coupling, the valence edge at Γ has three levels within 167 meV. With it, the second pair of levels there lies 118 meV lower than the first, and the third 355 meV lower. The closest fit to one threefold level has a split-off energy of 271 meV. That doesn't count as a value, since without the coupling another level lies only 200 meV beyond them, and may be among those pairs.", "Without the coupling, the conduction edge isn't a threefold level that lies clear of the other bands, so it gets no split-off energy."]}, "run_times": {"this_property": ["r²SCAN single point, 2 runs (8 atoms): 10 s (32 k-points) and 19 s (120 k-points) on 4 vCPUs (Intel Xeon).", "r²SCAN single point with band energies, 2 runs (8 atoms, 32 k-points): 13 s (bands at 4 k-points) and 15 s (bands at 33 k-points) on 4 vCPUs (Intel Xeon).", "r²SCAN+SOC single point with band energies (8 atoms, 32 k-points, with a search for the band edges over many further k-points): 6 s on 16 vCPUs (AMD EPYC).", "Together these used 5.4 vCPU-minutes."]}}